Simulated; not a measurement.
{"series": "Permittivity and gap: perovskite SrHfO₃ with 1 Zn for Hf and 2 M for Hf in 8 formula units, in the lowest arrangement found, stress-free", "what_changes": "M", "about": "These values are gathered from the members' own records, and the series may have further members that aren't given here. A pair of members is compared in the methods that have both. The methods disagree on it if two put it in opposite orders, each by more than any stated margin, and it's otherwise too close to tell if one is within that margin. Signs are counted likewise. A percentage is null where the mean size is within the margin. Agreement between methods doesn't show that they're right.", "quantities": [{"quantity": "1000 over the mean static permittivity", "methods_and_checks": ["DFT in VASP at 0 K, in small ordered cells, from structures that the learned potential PET-MAD proposed. Each functional has its own relaxations. A ferroelectric cell's permittivity is that of one frozen domain. So a dopant or strain that makes it more polar can lower it here, and yet raise it at room temperature, by bringing the Curie point nearer. No such permittivity has a check against measurements. Of the checks against measurements that bear on such cells, r²SCAN+rVV10 passed 2 and missed 1, as the members' records say. It missed the check of changes with doping and alloying. A doped cell is one arrangement in one shape of cell, either of which can decide the sign of a change."], "members": [{"member": "Nb", "note": "As the cell repeats, its added Zn and Nb atoms form endless sheets of sites under 4 Å apart.", "r²SCAN+rVV10": 26.9, "PBEsol": 24.5, "LDA": 27.7}, {"member": "Ta", "note": "As the cell repeats, its added Zn and Ta atoms form endless sheets of sites under 4 Å apart.", "r²SCAN+rVV10": 31.1, "PBEsol": 28.3, "LDA": 30.9}], "agreement": {"margin": 0.4, "all methods": {"on_each_member's_sign": {"agree": 2, "disagree": 0}, "on_each_pair's_order": {"agree": 1, "disagree": 0}}, "PBEsol against r²SCAN+rVV10": {"on_each_member's_sign": {"agree": 2, "disagree": 0}, "on_each_pair's_order": {"agree": 1, "disagree": 0}, "mean_difference": -2.6, "mean_absolute_difference_as_percent_of_the_mean_size": 9.0, "mean_absolute_difference_in_changes_between_members_as_percent_of_their_mean_size": 9.5}, "LDA against r²SCAN+rVV10": {"on_each_member's_sign": {"agree": 2, "disagree": 0}, "on_each_pair's_order": {"agree": 1, "disagree": 0}, "mean_difference": 0.3, "mean_absolute_difference_as_percent_of_the_mean_size": 1.7, "mean_absolute_difference_in_changes_between_members_as_percent_of_their_mean_size": 23.8}}}, {"quantity": "the permittivity between fields of ±1 MV/cm along the most polarisable axis", "methods_and_checks": ["DFT in VASP at 0 K, in small ordered cells, from structures that the learned potential PET-MAD proposed. Each functional has its own relaxations. For such cells it has no check against measurements. A doped cell is one arrangement in one shape of cell, either of which can decide the sign of a change."], "members": [{"member": "Nb", "note": "As the cell repeats, its added Zn and Nb atoms form endless sheets of sites under 4 Å apart.", "r²SCAN+rVV10": 37.4, "PBEsol": 41.5, "LDA": 37.2}, {"member": "Ta", "note": "As the cell repeats, its added Zn and Ta atoms form endless sheets of sites under 4 Å apart.", "r²SCAN+rVV10": 32.9, "PBEsol": 36.4, "LDA": 33.7}], "agreement": {"margin": 1.1, "all methods": {"on_each_member's_sign": {"agree": 2, "disagree": 0}, "on_each_pair's_order": {"agree": 1, "disagree": 0}}, "PBEsol against r²SCAN+rVV10": {"on_each_member's_sign": {"agree": 2, "disagree": 0}, "on_each_pair's_order": {"agree": 1, "disagree": 0}, "mean_difference": 3.8, "mean_absolute_difference_as_percent_of_the_mean_size": 10.8, "mean_absolute_difference_in_changes_between_members_as_percent_of_their_mean_size": 13.3}, "LDA against r²SCAN+rVV10": {"on_each_member's_sign": {"agree": 2, "disagree": 0}, "on_each_pair's_order": {"agree": 1, "disagree": 0}, "mean_difference": 0.3, "mean_absolute_difference_as_percent_of_the_mean_size": 1.4, "mean_absolute_difference_in_changes_between_members_as_percent_of_their_mean_size": 22.2}}}, {"quantity": "the gap, in eV", "methods_and_checks": ["DFT in VASP at 0 K, in small ordered cells, from structures that the learned potential PET-MAD proposed. Each functional has its own relaxations, but for the hybrids and any G₀W₀, which are on the r²SCAN+rVV10 structures. Of the checks against measurements that bear on such cells, HSE06 passed 1 and missed none, as the members' records say. A doped cell is one arrangement in one shape of cell, either of which can decide the sign of a change."], "members": [{"member": "Nb", "note": "As the cell repeats, its added Zn and Nb atoms form endless sheets of sites under 4 Å apart.", "r²SCAN+rVV10": 2.71, "PBEsol": 2.34, "LDA": 2.25, "HSE06": 3.93, "dielectric-dependent hybrid": 4.35}, {"member": "Ta", "note": "As the cell repeats, its added Zn and Ta atoms form endless sheets of sites under 4 Å apart.", "r²SCAN+rVV10": 3.18, "PBEsol": 2.74, "LDA": 2.61, "HSE06": 4.4, "dielectric-dependent hybrid": 4.87}], "agreement": {"margin": 0.02, "all methods": {"on_each_member's_sign": {"agree": 2, "disagree": 0}, "on_each_pair's_order": {"agree": 1, "disagree": 0}}, "PBEsol against r²SCAN+rVV10": {"on_each_member's_sign": {"agree": 2, "disagree": 0}, "on_each_pair's_order": {"agree": 1, "disagree": 0}, "mean_difference": -0.405, "mean_absolute_difference_as_percent_of_the_mean_size": 13.8, "mean_absolute_difference_in_changes_between_members_as_percent_of_their_mean_size": 14.9}, "LDA against r²SCAN+rVV10": {"on_each_member's_sign": {"agree": 2, "disagree": 0}, "on_each_pair's_order": {"agree": 1, "disagree": 0}, "mean_difference": -0.515, "mean_absolute_difference_as_percent_of_the_mean_size": 17.5, "mean_absolute_difference_in_changes_between_members_as_percent_of_their_mean_size": 23.4}, "HSE06 against r²SCAN+rVV10": {"on_each_member's_sign": {"agree": 2, "disagree": 0}, "on_each_pair's_order": {"agree": 1, "disagree": 0}, "mean_difference": 1.22, "mean_absolute_difference_as_percent_of_the_mean_size": 41.4, "mean_absolute_difference_in_changes_between_members_as_percent_of_their_mean_size": 0.0}, "dielectric-dependent hybrid against r²SCAN+rVV10": {"on_each_member's_sign": {"agree": 2, "disagree": 0}, "on_each_pair's_order": {"agree": 1, "disagree": 0}, "mean_difference": 1.66, "mean_absolute_difference_as_percent_of_the_mean_size": 56.5, "mean_absolute_difference_in_changes_between_members_as_percent_of_their_mean_size": 10.6}}}]}